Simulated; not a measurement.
{"formula": "Cd2GeP4", "space_group": "Pnma", "property": "point defect", "of": {"defect": "Si on P's site", "site": ["P", "4c", 0.0959, 0.25, 0.4168]}, "method": {"name": "HSE06 supercell at one k-point, with the atoms held where r²SCAN left them after a search in PBEsol, and corrected for its size", "program": "VASP 6.6.1, with our DFT code for the band gap and the permittivities, and pydefect 0.10.1 for the correction"}, "notes": ["Charges from +1 to −1 were calculated, in a supercell of 56 atoms whose images lie 10.0 Å apart. There, at one mean-value k-point, away from Γ, VASP relaxed nine defect structures with PBEsol, and then, with r²SCAN, the best at each charge that the defect held. A relaxation stops, often at its first step in the second functional, once it is predicted to gain under 4 meV more in the first or 8 meV in the second, and that gain is counted. One that runs out of steps may have up to 50 meV left. The size correction (after Kumagai and Oba) uses a static permittivity of 13.5 to 15.4 by axis. Of three sites it is on the one that is lowest at a charge of −1, by 0.05 and 0.34 eV in PBEsol. Its other charges were started only there, and on another site its levels may differ.", "Only the nearest neighbours are listed, so longer bonds may be left out."], "caution": "Some of these results are doubtful; see the notes after them.", "values": {"host_band_gap_eV": 1.26, "stable_charges": [0, -1], "transition_levels": [{"charges": "0/-1", "above_valence_band_eV": null, "below_conduction_band_eV": null}]}, "structure": {"cell": {"a": 7.056, "b": 7.043, "c": 12.35}, "sites": [["Cd", "8d", 0.0914, 0.0185, 0.1331], ["Ge", "4c", 0.418, 0.25, 0.9206], ["P", "4c", 0.0959, 0.25, 0.4168], ["P", "4c", 0.0992, 0.25, 0.9621], ["P", "8d", 0.0433, 0.5151, 0.6708]], "relaxed_in": "r²SCAN", "starting_structure": "a guess, made by putting other elements into another crystal's structure, and relaxing or resizing it with learned potentials"}, "ground_state": {"method": "r²SCAN", "program": "our DFT code", "energy_above_hull_meV_per_atom": 31, "magnetic_order": "none"}, "notes_on_the_results": {"notes": ["VASP then ran HSE06 on two of the defect's structures and on the perfect cell, with the atoms held. Those are the states that were stable in r²SCAN or might become so, and the hybrid hasn't tested any other charge. The valence-band top is the perfect cell's highest level, moved by r²SCAN's step from its k-point to the true top, and the gap of 1.3 eV is HSE06's by our DFT code.", "A carrier is widely spread in the hybrid. In so small a cell its exchange with itself and the size correction then make its level too deep, so that isn't settled. In our tests such acceptors came out 0.15 to 0.35 eV deeper than measured.", "As the Fermi level rises through the gap, the defect's charge goes from 0 to −1. (0/−1) isn't settled, and came out 0.34 eV above the valence-band top and 0.93 eV below the conduction-band bottom. No positive state was found to be stable in the gap.", "Counting from the valence-band top, the study from r²SCAN's energies, in the same gap, has (0/−1) shallow, about 0.04 eV from the valence-band top by a hydrogen-like model.", "At a charge of −1, it has 2 P at 2.28 Å and 1 Ge at 2.43 Å, where P had 2 P at 2.21 Å and 1 Ge at 2.37 Å. At a charge of 0, with one unpaired electron, it has 2 P at 2.26 Å and 1 Ge at 2.44 Å, where P had 2 P at 2.21 Å and 1 Ge at 2.37 Å.", "At a charge of 0 a carrier has a wide orbital, which in so small a cell gains up to 0.11 eV too much by exchange with itself, so it may be bound that much less.", "The remaining notes are on the crystal's structure and ground state.", "At its size, the gap in r²SCAN is typically 20 to 40% too narrow, by our tests, and can be under half the real one."], "on_the_method": {"known_error": "Only two deep acceptors' levels were checked, which were 0.06 and 0.13 eV deeper than measured."}}, "run_times": {"this_property": ["Our DFT code, r²SCAN single point (28 atoms, 18 k-points): 19 s on 4 vCPUs (AMD EPYC).", "Our DFT code, HSE06 single point with band energies (28 atoms, 24 k-points, bands at 6 k-points): 4.4 min on 32 vCPUs (AMD EPYC).", "Our DFT code, r²SCAN single point with band energies (28 atoms, 32 k-points, bands at 4 k-points): 36 s on 4 vCPUs (AMD EPYC).", "Our DFT code, r²SCAN DFPT Γ-point phonons, permittivity and Born charges with their ground state (28 atoms, 48 k-points, 320-point k-mesh for the density and further k-points of its own for the field's response): 7.6 min on 16 vCPUs (AMD EPYC).", "pydefect, finite-size charge corrections, 9 runs: 2 s each on 4 vCPUs (Intel Xeon), summing to 18 s.", "Its runs, timed or not, include those on the perfect crystal, and the semilocal search for the defect's structures."]}}